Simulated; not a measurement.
{"formula": "BaVS3", "space_group": "Cc", "property": "Bader charges", "method": {"name": "r²SCAN, with Bader's analysis of the density", "program": "our DFT code", "known_error": "In our tests on over 100 crystals, our DFT code's and VASP's mean charges of an element differed by 0.01 e in the median, and by about 0.3 e at most, in perchlorates, where our DFT code's match a calculation with all the electrons."}, "notes": ["Sites are numbered by element in the order of the structure's list, and are given only where an element's atoms differ by 0.05 e or more.", "A Bader charge is not an oxidation state: in a salt it's usually smaller, and in an alloy it also counts how the atoms share the space.", "Our own script averages the atoms' charges, and gives any maximum of the density on a bond between two like atoms of a non-metal or metalloid to those atoms.", "The remaining notes are on the crystal's structure and ground state.", "r²SCAN can choose the wrong magnetic order, or give one to a crystal that really has none."], "caution": "The crystal's structure or ground state is in some doubt; see the notes after the results.", "values": {"mean_charges_e": {"Ba": 1.55, "V": 1.57, "S": -1.04}, "charges_of_unlike_sites_e": {"S1": -0.99, "S2": -1.06, "S3": -1.05}, "mean_basin_volumes_Å3": {"Ba": 26.6, "V": 9.3, "S": 27.6}}, "structure": {"cell": {"a": 6.882, "b": 11.819, "c": 5.922, "beta": 99.84}, "sites": [["Ba", "4a", 0, 0.1703, 0], ["V", "4a", 0.0161, 0.457, 0.6855], ["S", "4a", 0.017, 0.2975, 0.5146], ["S", "4a", 0.2461, 0.4381, 0.0302], ["S", "4a", 0.2834, 0.0593, 0.4337]], "relaxed_in": "r²SCAN", "starting_structure": "a calculated one from the Materials Project"}, "ground_state": {"method": "r²SCAN", "program": "our DFT code", "energy_above_hull_meV_per_atom": 6, "magnetic_order": "ferromagnetic"}, "notes_on_the_results": {"notes": ["The remaining notes are on the crystal's structure and ground state.", "The crystal's relaxation began in space group C222_1 with 10 atoms in the primitive cell, and didn't keep that symmetry.", "Without a U, the gap in r²SCAN of a compound with moments on an open d shell can be several times too narrow."]}, "run_times": {"this_property": ["Our DFT code, r²SCAN single point with Bader charges (20 atoms, 256 k-points, spin-polarised): 4.3 min on 16 vCPUs (AMD EPYC)."]}}